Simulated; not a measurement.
{"formula": "BaV4O8", "space_group": "C2/m", "property": "phonon spectrum", "method": {"name": "harmonic phonons by finite displacements in r²SCAN+U", "program": "Our DFT code for the forces and phonopy 4.13 for the dynamical matrices, with our own scripts for the force constants, their interpolation and the sums", "known_error": "In our tests of r²SCAN, 11 of 136 crystals with a measured structure had an imaginary mode, and in 7 crystals whose lowest mode was at 20i to 73i cm⁻¹, VASP's lay within 9 cm⁻¹ of it. Those tests had phonopy's usual interpolation, and not this one, which hasn't been tested against measurement. It's least sure for the softest sound waves, which it can make too stiff or too soft, above all in layers, chains or molecules."}, "notes": ["The force constants are from frozen waves at 6 distinct wavevectors, on a superlattice that is at least 11 Å across.", "The LO–TO splitting is from Born charges and ε∞ found by perturbation theory in our DFT code with PBEsol+U, on the crystal as relaxed in PBEsol+U, with a U of 2.4 eV on V, so the longitudinal modes and the highest frequency are less sure than the rest.", "The optical frequencies at Γ are without the shift of the longitudinal modes.", "The zone's boundary is listed only where a wave doubles the cell.", "A negative frequency is an imaginary one.", "Wavevectors q are in the reciprocal axes of the conventional cell.", "The remaining notes are on the crystal's structure and ground state.", "In our tests on oxides, the gap in r²SCAN with a U missed measured ones by 0.5 eV on average, and was about as often too wide as too narrow.", "r²SCAN+U can choose the wrong magnetic order, or give one to a crystal that really has none."], "caution": "Some of these results are doubtful; see the notes after them.", "structure": {"cell": {"a": 10.037, "b": 5.948, "c": 8.062, "beta": 128.11}, "sites": [["Ba", "2a", 0, 0, 0], ["V", "4h", 0, 0.2584, 0.5], ["V", "4i", 0.256, 0, 0.529], ["O", "4i", 0.1678, 0, 0.6665], ["O", "4i", 0.3309, 0, 0.3461], ["O", "8j", 0.0907, 0.2452, 0.3377]], "relaxed_in": "r²SCAN+U (U = 1 eV on V)", "starting_structure": "a calculated one from the Alexandria database"}, "values": {"has_imaginary_modes": true, "most_imaginary_frequency_cm-1": -213, "most_imaginary_at": "q = (1, 0, 1/2)", "highest_frequency_cm-1": 688, "optical_frequencies_at_gamma_cm-1": [-51, 48, 77, 134, 146, 146, 179, 190, 223, 239, 261, 296, 322, 350, 353, 362, 368, 380, 382, 384, 394, 444, 457, 469, 470, 479, 480, 498, 534, 541, 543, 554, 564, 607, 640, 649], "highest_longitudinal_frequency_at_gamma_cm-1": 685, "frequencies_at_zone_boundary_cm-1": {"q = (1, 0, 1/2)": [-213, -102, 55, 58, 71, 144, 149, 168, 171, 190, 199, 215, 217, 258, 280, 283, 324, 376, 380, 389, 402, 404, 413, 424, 432, 453, 462, 484, 497, 510, 514, 518, 536, 539, 541, 578, 595, 625, 674], "q = (1, 0, 0)": [-213, -105, 46, 53, 125, 143, 146, 148, 167, 191, 194, 216, 220, 258, 280, 286, 323, 376, 379, 388, 396, 406, 413, 424, 430, 455, 462, 479, 502, 502, 520, 533, 539, 543, 552, 554, 600, 627, 666], "q = (0, 0, 1/2)": [-37, 31, 46, 49, 50, 111, 140, 144, 166, 167, 189, 229, 238, 260, 302, 322, 348, 355, 364, 365, 378, 384, 385, 394, 443, 458, 464, 474, 475, 492, 497, 525, 540, 555, 566, 584, 602, 640, 688], "q = (1/2, 1/2, 1/2)": [44, 51, 89, 91, 120, 128, 142, 160, 187, 193, 233, 244, 258, 280, 282, 315, 320, 361, 368, 374, 376, 404, 414, 424, 431, 434, 460, 485, 500, 511, 522, 525, 530, 540, 553, 580, 582, 654, 656], "q = (1/2, 1/2, 0)": [48, 58, 73, 112, 120, 130, 135, 161, 188, 194, 231, 244, 258, 279, 282, 316, 317, 363, 368, 373, 380, 405, 414, 427, 431, 437, 458, 490, 507, 510, 515, 532, 533, 544, 560, 566, 592, 638, 650]}, "dispersion_cm-1": {"(ζ, 0, 0)": {"ζ = 0": [-51, 0, 0, 0, 49, 77, 135, 146, 146, 190, 190, 223, 261, 286, 296, 322, 350, 354, 368, 380, 382, 384, 385, 394, 444, 469, 470, 471, 479, 498, 527, 534, 541, 544, 564, 607, 616, 640, 649], "ζ = 1/2*": [-149, 45, 53, 55, 100, 101, 133, 148, 150, 175, 222, 222, 248, 266, 280, 283, 331, 369, 378, 385, 392, 393, 416, 419, 433, 453, 469, 479, 483, 501, 518, 534, 540, 542, 559, 583, 600, 642, 654], "ζ = 1": [-213, -105, 46, 53, 125, 143, 146, 148, 167, 191, 194, 216, 220, 258, 280, 286, 323, 376, 379, 388, 396, 406, 413, 424, 430, 455, 462, 479, 502, 502, 520, 533, 539, 543, 552, 554, 600, 627, 666]}, "(0, ζ, 0)": {"ζ = 0": [0, 0, 0, 48, 75, 134, 146, 146, 179, 183, 190, 223, 239, 261, 318, 322, 350, 353, 362, 368, 380, 383, 394, 444, 446, 457, 469, 479, 480, 498, 534, 541, 543, 554, 561, 584, 607, 640, 649], "ζ = 1/2*": [33, 61, 65, 86, 135, 136, 143, 175, 183, 186, 219, 231, 260, 270, 283, 318, 330, 346, 368, 374, 397, 399, 403, 424, 435, 438, 471, 490, 510, 511, 520, 525, 529, 543, 552, 575, 599, 634, 654], "ζ = 1": [-213, -105, 46, 53, 125, 143, 146, 148, 167, 191, 194, 216, 220, 258, 280, 286, 323, 376, 379, 388, 396, 406, 413, 424, 430, 455, 462, 479, 502, 502, 520, 533, 539, 543, 552, 554, 600, 627, 666]}, "(0, 0, ζ)": {"ζ = 0": [-51, 0, 0, 0, 48, 77, 146, 146, 156, 190, 210, 223, 242, 261, 296, 322, 350, 354, 363, 368, 380, 382, 384, 394, 444, 458, 469, 470, 479, 483, 498, 534, 541, 551, 564, 579, 607, 640, 682], "ζ = 1/4*": [-44, 19, 22, 49, 68, 69, 145, 145, 157, 190, 194, 226, 241, 261, 299, 322, 349, 354, 363, 367, 379, 384, 384, 394, 444, 458, 466, 472, 476, 488, 497, 529, 541, 554, 565, 581, 605, 640, 685], "ζ = 1/2": [-37, 31, 46, 49, 50, 111, 140, 144, 166, 167, 189, 229, 238, 260, 302, 322, 348, 355, 364, 365, 378, 384, 385, 394, 443, 458, 464, 474, 475, 492, 497, 525, 540, 555, 566, 584, 602, 640, 688]}}, "density_of_states": {"bin_width_cm-1": 40, "percent_of_modes": [1, 7, 4, 7, 6, 6, 5, 4, 5, 10, 9, 6, 8, 10, 5, 2, 4, 0], "percent_imaginary": 1.5}, "mean_frequency_cm-1": null, "zero_point_energy_meV_per_atom": null, "vibrational_entropy_J_per_K_mol_atoms": null, "isochoric_heat_capacity_J_per_K_mol_atoms": null}, "ground_state": {"method": "r²SCAN+U", "program": "our DFT code", "energy_above_hull_meV_per_atom": 93, "magnetic_order": "ferromagnetic", "kind_of_order_is_decided_in_this_method": false}, "notes_on_the_results": {"notes": ["For the interpolation, each force constant, apart from the dipoles' part, which is summed by Ewald's method, is shared among its pair's periodic images, with weights that fall as the seventh power of their distance, and the shares are then adjusted to meet Born and Huang's conditions of rotational invariance and zero stress. That leaves the modes at the superlattice's own wavevectors as they were calculated.", "There are imaginary modes at 4 of the 6 wavevectors that were calculated. The lowest calculated mode is 213i cm⁻¹ at q = (1, 0, 1/2). It has 63% of its kinetic energy on V and 37% on O, and moves the atoms mostly along b. O moves furthest. So the crystal would distort at 0 K, unless zero-point motion prevents it. Heat can make such a structure stable, which harmonic phonons can't show.", "The sums over the modes don't count as values, since they need every mode to be real. With every imaginary mode, which is 1.5% of all, taken as a real one of the same size, the sums over the zone give a mean frequency of 352 cm⁻¹, a zero-point energy of 65.5 meV per atom, and at 298 K an entropy of 19.9 and a heat capacity of 19.2 J/(K·mol of atoms). The lowest gap in the spectrum runs from 615 to 625 cm⁻¹.", "The forces are those of its calculated ferromagnetic order at 0 K.", "The dispersion's lines are in the reciprocal axes of the conventional cell, and run from Γ up to the wave that doubles the primitive cell. A point with * is interpolated, which is least sure for the lowest branches, and can make a real mode imaginary, or an imaginary one real. At ζ = 0 the longitudinal modes have their shift for that direction.", "The remaining notes are on the crystal's structure and ground state.", "Another structure of this formula, one built by analogy in space group C2/m too but with its atoms arranged differently, lies 34 meV per atom below the crystal.", "The magnetic order is undecided, since the lowest states are too close to rank with confidence."]}, "run_times": {"this_property": ["Our DFT code, r²SCAN+U single point, 106 runs (spin-polarised): from 22 s (13 atoms, 256 k-points) to 2.8 min (26 atoms, 128 k-points) on 16 vCPUs (AMD EPYC), summing to 2.9 h.", "Our DFT code, PBEsol+U single point, 4 runs (13 atoms, spin-polarised): from 10 s (36 k-points, light settings) to 15 s (48 k-points) on 4 vCPUs (AMD EPYC), summing to 51 s.", "Our DFT code, PBEsol+U single point, 2 runs (13 atoms, spin-polarised): 11 s (216 k-points) and 15 s (256 k-points) on 16 vCPUs (AMD EPYC).", "Our DFT code, PBEsol+U search for the lowest filling of the orbitals, 2 runs (13 atoms, 16 k-points, spin-polarised, light settings): 6 to 52 s each on 4 vCPUs (AMD EPYC).", "Our DFT code, PBEsol+U relaxation (13 atoms, 100 k-points, spin-polarised, 8 steps): 21 s on 16 vCPUs (AMD EPYC).", "Our DFT code, PBEsol+U single point with band energies, 2 runs (13 atoms, 216 k-points, spin-polarised): 16 s (bands at 22 k-points) and 29 s (bands at 197 k-points) on 16 vCPUs (AMD EPYC).", "Our DFT code, PBEsol+U DFPT permittivity and Born charges with their ground state (13 atoms, 216 k-points, 1,152-point k-mesh for the field's response in a reduced basis, 1,440-point k-mesh for the sum of the electric susceptibility, spin-polarised): 9.1 min on 32 vCPUs (Intel Xeon).", "phonopy, phonon spectrum and thermal properties from given force constants (13 atoms): 18 s on 4 vCPUs (Intel Xeon).", "phonopy, phonon spectrum and thermal properties from given force constants (13 atoms): 2.3 min on 1 vCPU (Intel Xeon).", "phonopy, phonon density of states from given force constants (13 atoms): 57 s on 1 vCPU (Intel Xeon).", "phonopy, phonon dispersion from given force constants (13 atoms): 1 s on 1 vCPU (Intel Xeon).", "Together these used 52 vCPU-hours."]}}